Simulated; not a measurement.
{"formula": "CoHf2N2", "space_group": "I4/mmm", "property": "magnetic ground state among collinear orders", "method": {"name": "r²SCAN", "program": "dft", "known_error": "On metals of V to Ni other than oxides and halides in our tests, it told rightly whether a magnet has a net moment or is an antiferromagnet in 82 of 96, made strong magnets' net moments 14% too large on average, and gave moments to 13 of 22 that have no magnetic order. Its competing phases and elements may have used any of our builds. Put on one zero, their energies agreed within 0.13 meV per atom in nine of ten, but about one magnetic run in fifty ended in another state."}, "notes": ["The moments are spins alone, and a site's is that within a sphere whose radius is about 0.4 of its atom's shortest bond.", "The values with spin–orbit coupling rest on a further run, with no atom moved and the spins started along c. All the others leave it out.", "The polarisation is averaged over about 0.1 eV.", "Moments that are too large can reverse the polarisation's sign, as they do in iron.", "In our tests r²SCAN made most magnetic metals' net moments too large, a few by over half. A weak moment can be several times too large, and even a large one may not be real."], "caution": "Some of these results are doubtful; see the notes after them.", "values": {"magnetic_order": "ferromagnetic", "kind_of_order_is_decided_in_this_method": true, "net_moment_μB_per_formula_unit": 0.79, "magnetisation_T": 0.16, "site_moments_μB": {"Co": 1.02, "N": -0.04}, "spin_polarisation_at_fermi_level_percent": 80, "with_spin_orbit": {"sizes_of_spin_moments_μB": {"Co": 1.02}, "net_spin_moment_μB_per_formula_unit": 0.8}, "without_it_on_the_same_k_points": {"sizes_of_spin_moments_μB": {"Co": 1.02}, "net_spin_moment_μB_per_formula_unit": 0.8}, "list_of_orders": [{"order": "parallel spins", "energy_meV_per_magnetic_atom": 0}, {"order": "spins opposed in none of the Co–Co pairs at 3.14 Å and half at 6.32 Å", "energy_meV_per_magnetic_atom": 8.4}, {"order": "spins opposed in none of the Co–Co pairs at 3.14 Å and all at 6.32 Å", "energy_meV_per_magnetic_atom": 14.4}, {"order": "spins opposed in half of the Co–Co pairs at 3.14 Å and half at 6.32 Å", "energy_meV_per_magnetic_atom": 108}, {"order": "spins opposed in all of the Co–Co pairs at 3.14 Å and half at 6.32 Å (0.5 μB on Co)", "energy_meV_per_magnetic_atom": 175}]}, "structure": {"cell": {"a": 3.141, "c": 11.817}, "sites": [["Co", "2a", 0, 0, 0], ["Hf", "4e", 0, 0, 0.3559], ["N", "4e", 0, 0, 0.1662]], "relaxed_in": "r²SCAN", "starting_structure": "a calculated one, made by putting other elements into a structure from the Materials Project or the Crystallography Open Database and relaxing it with the learned potential PET-OMat"}, "ground_state": {"method": "r²SCAN", "program": "dft", "energy_above_hull_meV_per_atom": 0}, "notes_on_the_results": {"notes": ["By their coarse meshes of k-points, the list's energies can be several meV off.", "This is the lowest state found from 11 collinear starts. The list's distances and energies, per Co, are from rougher runs with fewer k-points, on the structure relaxed from parallel spins. With the two compared states relaxed and with the full k-points, the best other state of short period (spins opposed in none of the pairs at 3.14 Å and all at 6.32 Å) lies 18.3 meV per Co higher. An order that turns over less often, as with two layers up and two down, or unevenly, as with one spin in four, lies closer to parallel spins, at +9.5 meV per Co with the full k-points, but isn't counted as the best other state. The list leaves out further states, from +117 up."]}}